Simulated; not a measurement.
{"material": "amorphous La₀.₇Ga₀.₃O₁.₅ on GaAs", "family": "amorphous insulators on silicon, germanium and other cubic channels", "design": {"channel": "GaAs", "host": "La", "guest": "Ga", "share": 0.3, "nitrogen": 0}, "what": "band alignment of amorphous La₀.₇Ga₀.₃O₁.₅ and GaAs(001), as the mean of 10 stacks", "method": "A stack is periodic, with two abrupt interfaces on GaAs(001), and has no native oxide, interlayer, hydrogen or fixed charge. Both of the channel's faces end in Ga. The insulator has just enough extra anions to take the electrons of the faces' cut bonds. The insulator was melted and quenched between the faces by the learned potential PET-MAD, with every mass set to 25 u, under restraints that keep the channel whole, its back bonds free of anions, the anions apart and the film unpolarised. Then r²SCAN relaxed it for up to about eight steps at one k-point, with the channel's inner planes held, and lined up the two sides by the potentials at their atoms. The insulator's edges are medians over 6 cells of the glass alone, which PET-MAD quenched and r²SCAN relaxed. They are from PBE0 with 1/ε∞ of exact exchange, in one snapshot of PET-MAD's zero-point and 300 K vibrations. The channel's edges are HSE06's at r²SCAN's lattice, with the valence edge raised as spin–orbit coupling raises r²SCAN's. The code is our DFT code, but for the channel's lattice and spin–orbit shift and the glass's ε∞, which are VASP's. The optical permittivity is from r²SCAN in VASP.", "check_against_measurements": {"summary": "This method failed its check, against internal photoemission from one group on 12 channels and photoemission from seven groups on silicon. Between channels, a change in the insulator's conduction edge over the channel's valence edge was 0.68 eV off (root mean square), where 0.5 was allowed and predicting no change gives 0.70. A change of insulator was 0.69 eV off for electrons, against 0.64, and 0.87 for holes, against 0.92. Without silica, both were about twice as far off as predicting no change. Against internal photoemission, the conduction edges of insulators other than silica lay 0.5 eV too low on silicon, on average, and 0.5 eV too high on germanium. Barriers for holes were 0.7 eV too high on average, and Al₂O₃'s and HfO₂'s on silicon 0.9 to 2.3 eV too high. Nine of the alloy channels weren't compared, SiGe among them. The channel's gap, which the barrier for electrons subtracts, is unchecked, as are the density, the permittivity and the bonds.", "properties": {}}, "caveats": ["The potential feels no long-range field, and it sets where the ions near the interface end up, and so the interface's dipole. Melting eight pairs again in r²SCAN moved their mean barriers by up to 0.7 eV, and the standard errors leave that out.", "A stack has a gap if r²SCAN gives it over 0.3 eV at its one k-point. The others are averaged in, and the mean is unsound if they are the majority.", "By our own rule, a cell is partly crystallised if its cations' strongest Bragg peak is over half a perfect crystal's. Glassy ones have 0.15 to 0.4 of it, and some lie between.", "The hybrid's gaps of these glasses can miss those of real films by about 2 eV either way. Silica's is 9.9 eV against a measured 8.9 (Afanas'ev and Stesmans, 2000)."], "against_photoemission": "This very pair wasn't compared. In the check's AlLaO₃ on GaAs, the insulator's conduction edge over the channel's valence edge is 0.48 eV above one group's measured value, and the barrier for holes is 0.13 eV below what follows from that group's gap of the insulator. This design may miss by another amount.", "percent_of_stacks_with_a_gap": 100.0, "channel_gap_ev": 1.231, "values": {"electron_barrier_ev": 1.787, "hole_barrier_ev": 2.287, "insulator_gap_ev": 5.306, "density_g_cm3": 5.766, "optical_permittivity": 3.942}, "standard_errors_of_sampling": {"electron_barrier_ev": 0.069, "hole_barrier_ev": 0.061, "insulator_gap_ev": 0.076, "density_g_cm3": 0.02, "optical_permittivity": 0.013}, "standard_deviation_between_stacks_ev": 0.159, "with_the_glass_edges_from": {"r2scan": {"electron_barrier_ev": 1.25, "hole_barrier_ev": 1.331}, "hse06": {"electron_barrier_ev": 1.566, "hole_barrier_ev": 2.018}, "dielectric_dependent_pbe0_at_rest": {"electron_barrier_ev": 1.918, "hole_barrier_ev": 2.422}}, "partly_crystallised_but_counted_with_the_rest": {"stacks": "0 of 10", "cells_of_the_glass": "0 of 6"}, "definitions": "The barrier for holes is the channel's valence edge less the insulator's, and that for electrons is the insulator's conduction edge less the channel's. By our own rule, the glass's valence edge passes over one filled level for every 20 anions, which in oxides usually puts it 0.2 to 0.7 eV under the highest, and with nitrogen can put it further. Its conduction edge passes over up to as many empty levels that are spread over fewer than ten atoms.", "run_times": ["r²SCAN and HSE06 on the channel's crystal in our DFT code (8 atoms): 46 s on 16 vCPUs (Intel Xeon).", "melt, quench and vibrations of the glass with PET-MAD, 6 runs (100 atoms): 1,603 to 2,159 s each on 4 vCPUs (AMD EPYC).", "r²SCAN relaxation of the glass in our DFT code, 6 runs (100 atoms): 119 to 457 s each on 16 vCPUs (AMD EPYC, Intel Xeon).", "levels of the glass in our DFT code, once with HSE06 and twice with dielectric-dependent PBE0, 6 runs (100 atoms): 349 to 1,596 s each on 16 vCPUs (AMD EPYC, Intel Xeon).", "melt and quench of the insulator on the channel with PET-MAD, 10 runs (225 atoms): 536 to 1,262 s each on 16 vCPUs (AMD EPYC, Intel Xeon).", "r²SCAN relaxation of the stack in our DFT code, 10 runs (225 atoms): 290 to 1,063 s each on 16 vCPUs (AMD EPYC, Intel Xeon)."]}